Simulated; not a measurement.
{"material": "amorphous Ag₂₂Ge₇Se₄₈S₂₃", "family": "infrared chalcogenide glasses", "design": {"base": "Se", "second": "Ag", "second_percent": 22, "third": "Ge", "third_percent": 7, "fourth": "S", "fourth_percent": 23}, "nominal_atomic_percent": {"Ag": 22.0, "Ge": 7.0, "S": 23.0, "Se": 48.0}, "method": "One cell of this glass, which learned potentials quenched from the melt and DFT then relaxed. One cell's values scatter about the glass's. The melts were cooled under a load, which was chosen to bring six trial glasses near their measured densities. So fast a quench leaves more disorder than a real glass has, and the composition may really crystallise or unmix. VASP then calculated the cells in r²SCAN+rVV10 at one k-point, without spin. A cell counts as relaxed if no force is over 0.15 eV/Å. A learned potential proposes how the ions follow a strain or a field, and directions in which it slides are pinned. That can leave one cell's modulus a fifth too high. The moduli are Voigt's averages, an upper bound. Neighbours are counted within 0.4 Å of the sum of their covalent radii but not across four-membered rings, and their means are over the atoms. The mean bond length averages each kind of bond's median. The formation energy is from the elements' crystals and molecules, whose runs had their own cutoff and k-meshes, with no correction. The electrons' responses are plain r²SCAN's. The spectrum is of independent electrons on a finer mesh, with the empty bands raised by HSE06's shift. Tauc's line is fitted where α is 100,000 to 400,000 per cm. The index is at 1550 nm, from that spectrum alone. The index leaves out the defects' absorption, below the Tauc gap or under 0.25 eV in r²SCAN. A nearly gapless cell's index can be a fifth from the others'.", "check_against_measurements": {"summary": "Against measurements on chalcogenide films and glasses, this method's mean error, and its root-mean-square error in a change, were: density 3% low and 4% (32 cases, and 1 with no value); Young's modulus 14% low and 20% (32 cases); index 7% high and 11% (18 cases); dielectric constant κ 4% high and 24% (8 cases, and 2 with no value); Tauc gap 22% low and 29% (27 cases). Over amorphous materials of all sorts, they were 1% high and 2% for 50 bond lengths, and 1% high and 13% for 53 coordination numbers. Between like materials the Tauc gap did no better than predicting no change. There were too few cases to judge dielectric constant κ. No formation energy or thermal conductivity was compared.", "properties": {"density": {"bar": "met", "least_change_taken_as_resolved": "10%"}, "Young's modulus": {"bar": "missed, with an error in a change of 20%, against a bar of 13% and 44% for predicting no change", "least_change_taken_as_resolved": "22%"}, "refractive index": {"bar": "missed, with an error in a change of 11%, against a bar of 3.5% and 22% for predicting no change", "least_change_taken_as_resolved": "13%"}, "mean bond length": {"bar": "missed, with an error in a change of 2.7% among films, against a bar of 2% and 22% for predicting no change", "least_change_taken_as_resolved": "4%"}, "mean coordination number": {"bar": "missed, with an error in a change of 13% (15% among films), against a bar of 10% and 69% for predicting no change", "least_change_taken_as_resolved": "17%"}}, "failed": {"Tauc gap, between like materials": "an error in a change of 29%, against a bar of 9% and 24% for predicting no change"}}, "atoms_in_the_cell": {"Ag": 22, "Ge": 7, "S": 23, "Se": 48}, "density_g_per_cm3": 5.065, "youngs_modulus_gpa": 27.364, "mean_coordination": 3.38, "mean_bond_length_angstrom": 2.533, "formation_energy_ev_per_atom": -0.004, "bulk_modulus_gpa": 27.953, "shear_modulus_gpa": 10.235, "failures": [], "structure_from_the_learned_potential": {"cubic_cell_side_angstrom": 13.331, "positions_angstrom": {"Ag": [[2.784, 4.061, 1.852], [3.389, 2.216, 4.151], [2.002, 11.972, 2.954], [0.007, 2.553, 10.152], [0.277, 1.178, 5.862], [9.398, 10.057, 5.074], [12.019, 8.784, 9.827], [1.101, 6.61, 0.991], [1.417, 12.397, 7.508], [9.089, 4.734, 8.68], [4.495, 5.691, 7.813], [12.364, 12.656, 3.428], [7.441, 11.92, 10.006], [1.652, 9.312, 10.357], [8.27, 8.61, 8.374], [3.396, 7.915, 6.058], [0.229, 8.995, 12.745], [8.552, 12.745, 1.654], [4.573, 6.63, 12.08], [11.239, 3.21, 12.331], [5.434, 10.735, 2.801], [6.896, 2.336, 7.098]], "Ge": [[5.166, 1.609, 8.834], [10.568, 1.789, 7.383], [12.425, 12.285, 11.178], [12.55, 5.099, 3.806], [1.183, 5.843, 10.862], [4.797, 9.325, 9.124], [9.648, 9.959, 12.344]], "S": [[12.345, 8.043, 5.887], [10.616, 3.678, 6.175], [6.935, 5.069, 7.297], [2.16, 7.492, 11.965], [4.52, 5.858, 1.163], [4.482, 10.255, 11.182], [12.265, 7.913, 1.372], [0.732, 0.394, 11.629], [5.269, 7.237, 9.702], [11.708, 7.278, 7.703], [10.798, 0.376, 10.479], [12.032, 3.096, 4.757], [2.868, 9.341, 8.034], [12.598, 9.192, 2.88], [9.127, 13.19, 11.559], [2.485, 4.618, 4.443], [4.641, 0.032, 5.314], [10.569, 6.16, 3.783], [8.905, 2.193, 8.748], [4.557, 3.687, 9.769], [9.712, 6.844, 7.507], [8.028, 10.705, 0.252], [12.542, 1.203, 8.154]], "Se": [[3.223, 10.219, 4.467], [8.361, 2.047, 1.13], [3.661, 12.263, 10.907], [0.019, 11.046, 9.412], [1.425, 3.823, 11.898], [12.231, 6.534, 11.229], [7.604, 11.762, 3.919], [9.99, 0.113, 5.755], [11.81, 10.929, 13.048], [5.68, 4.086, 11.611], [3.948, 9.356, 0.926], [9.571, 7.601, 12.726], [2.485, 2.739, 7.003], [2.03, 10.612, 0.728], [9.682, 10.288, 10.032], [7.685, 8.206, 5.479], [2.75, 1.035, 8.701], [10.847, 10.502, 2.935], [1.773, 6.105, 8.511], [5.738, 2.613, 3.069], [4.261, 5.687, 5.184], [13.089, 11.508, 5.687], [4.145, 0.304, 1.817], [6.808, 13.165, 5.686], [7.826, 5.083, 11.126], [3.693, 11.582, 6.334], [5.702, 12.378, 0.695], [11.313, 0.17, 1.204], [1.148, 1.003, 3.404], [3.309, 7.378, 2.206], [0.03, 4.355, 1.752], [10.762, 2.492, 1.416], [7.625, 5.594, 1.838], [6.502, 10.491, 8.029], [7.574, 7.994, 1.686], [7.51, 5.363, 5.225], [0.734, 0.918, 0.564], [0.575, 6.593, 5.111], [7.67, 7.449, 11.192], [0.739, 4.123, 7.78], [8.299, 1.856, 12.119], [11.265, 4.578, 10.223], [6.235, 8.291, 3.635], [3.069, 1.818, 0.303], [5.592, 0.329, 10.895], [10.971, 11.541, 6.757], [9.951, 5.403, 1.775], [7.498, 2.962, 4.557]]}}, "structure_relaxed_by_dft": {"cubic_cell_side_angstrom": 13.443, "positions_angstrom": {"Ag": [[2.949, 4.058, 1.936], [3.505, 2.345, 4.299], [1.855, 12.159, 2.774], [13.097, 2.963, 9.882], [0.363, 1.36, 6.083], [9.368, 10.114, 5.05], [12.218, 9.326, 9.158], [0.962, 6.804, 1.134], [1.394, 12.532, 7.483], [9.352, 4.666, 8.783], [4.553, 5.426, 7.957], [12.482, 12.783, 3.582], [7.274, 11.562, 10.603], [1.54, 9.183, 10.379], [8.366, 8.636, 8.703], [3.263, 8.212, 5.869], [0.157, 8.998, 12.851], [8.461, 12.749, 1.391], [4.509, 6.7, 12.125], [12.508, 3.215, 12.9], [5.446, 10.807, 2.819], [7.075, 2.239, 7.152]], "Ge": [[5.339, 1.512, 8.915], [10.744, 1.772, 7.429], [12.534, 12.391, 11.395], [12.62, 5.126, 3.817], [1.083, 5.808, 10.938], [4.721, 9.352, 9.146], [9.724, 10.012, 12.104]], "S": [[12.223, 7.996, 5.854], [10.818, 3.717, 6.263], [7.014, 4.99, 7.348], [2.042, 7.454, 12.109], [4.498, 5.901, 1.081], [4.367, 10.261, 11.217], [12.281, 8.092, 1.544], [0.952, 13.339, 12.2], [5.15, 7.254, 9.747], [11.785, 7.305, 7.806], [11.153, 0.644, 10.85], [12.124, 3.105, 4.759], [2.78, 9.421, 8.069], [12.649, 9.393, 3.021], [9.346, 0.012, 11.645], [2.575, 4.775, 4.454], [4.753, 0.065, 5.311], [10.624, 6.173, 3.667], [9.075, 2.174, 8.798], [4.663, 3.623, 9.853], [9.775, 6.857, 7.744], [7.954, 10.898, 13.066], [12.705, 1.14, 8.242]], "Se": [[3.205, 10.477, 4.422], [8.449, 2.101, 1.082], [3.699, 12.32, 10.929], [0.311, 11.334, 9.667], [1.432, 3.645, 11.701], [12.265, 6.593, 11.16], [7.709, 11.867, 3.836], [10.16, 0.127, 5.759], [11.795, 10.861, 13.07], [5.741, 4.116, 11.708], [3.956, 9.38, 1.015], [9.563, 7.702, 12.603], [2.685, 2.746, 7.138], [2.064, 10.637, 0.721], [9.933, 10.564, 9.843], [7.551, 8.466, 5.608], [2.887, 0.951, 8.753], [10.903, 10.726, 3.033], [1.891, 6.131, 8.648], [5.88, 2.704, 3.165], [4.198, 5.886, 5.428], [13.182, 11.412, 5.787], [4.058, 0.375, 1.956], [6.939, 13.222, 5.685], [7.795, 5.182, 11.14], [3.744, 11.765, 6.318], [5.627, 12.541, 0.838], [11.367, 0.159, 1.364], [1.192, 1.01, 3.722], [3.313, 7.363, 2.223], [0.181, 4.421, 1.812], [10.803, 2.472, 1.441], [7.772, 5.711, 1.712], [6.56, 10.509, 8.278], [7.649, 8.111, 1.676], [7.531, 5.341, 5.29], [0.591, 0.988, 0.684], [0.431, 6.674, 5.165], [7.477, 7.569, 11.238], [0.912, 4.227, 7.677], [8.396, 1.907, 12.146], [11.122, 4.53, 10.964], [6.303, 8.327, 3.622], [3.012, 1.884, 0.414], [5.647, 0.278, 11.053], [11.064, 11.595, 6.763], [10.095, 5.455, 1.617], [7.734, 3.039, 4.544]]}}, "run_times": ["melt and quench on the learned potential PET-MAD-S 1.6 (with VASP's single points, to correct its pressure), 6 runs (100 atoms): 2,937 to 10,972 s each on 4 vCPUs (AMD EPYC, Intel Xeon).", "r²SCAN+rVV10 relaxation in VASP, 6 runs (100 atoms): 1,420 to 7,448 s each on 16 vCPUs (AMD EPYC, Intel Xeon).", "a step, with no result, 4 runs: 131 to 172 s each on 16 vCPUs (AMD EPYC).", "r²SCAN+rVV10 elastic constants in VASP, 6 runs (100 atoms): 862 to 1,891 s each on 16 vCPUs (AMD EPYC, Intel Xeon).", "HSE06 levels in VASP, 4 runs (100 atoms): 225 to 338 s each on 16 vCPUs (AMD EPYC).", "r²SCAN optical spectrum in VASP, 4 runs (100 atoms): 771 to 1,351 s each on 16 vCPUs (AMD EPYC)."]}